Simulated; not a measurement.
{"formula": "C8H8BF2LiN2O4", "space_group": "P2_1/m", "property": "surface energy and band edges", "of": {"face": "(0 1 0)", "terminations": ["N (out of ON), with C at 0.67 Å, 2 H at 1.00 Å, C at 1.51 Å, C at 1.92 Å, 2 H at 2.24 Å, 2 H at 2.45 Å, C at 2.77 Å, C at 3.17 Å, 2 H at 3.69 Å, C at 4.02 Å, ON at 4.72 Å, O at 5.00 Å, C at 5.42 Å, LiBF2 at 6.18 Å, C at 6.95 Å, O at 7.37 Å, ON at 7.65 Å, C at 8.35 Å, 2 H at 8.68 Å, C at 9.20 Å, C at 9.60 Å, 2 H at 9.92 Å, 2 H at 10.13 Å, C at 10.45 Å, C at 10.86 Å, 2 H at 11.37 Å, C at 11.70 Å, ON at 12.40 Å and O at 12.68 Å beneath it as cut", "O (out of ON), with O at 0.25 Å, C at 0.67 Å, LiBF2 at 1.43 Å, C at 2.20 Å, O at 2.62 Å, ON at 2.90 Å, C at 3.60 Å, 2 H at 3.93 Å, C at 4.45 Å, C at 4.85 Å, 2 H at 5.17 Å, 2 H at 5.38 Å, C at 5.70 Å, C at 6.10 Å, 2 H at 6.62 Å, C at 6.95 Å, ON at 7.65 Å, O at 7.93 Å, C at 8.35 Å, LiBF2 at 9.12 Å, C at 9.88 Å, O at 10.30 Å, ON at 10.58 Å and C at 11.29 Å beneath it as cut"]}, "method": {"name": "r²SCAN+rVV10 on a slab, with HSE06 for the band edges that are marked so", "program": "dft", "known_error": "In our tests on ten faces, ionisation energies were on average 0.4 eV off in HSE06 and 0.8 in r²SCAN, and up to 1.1 and 1.7 too low (MgO), and seven faces' affinities 0.3 and 0.4 eV off on average, and up to 0.9 and 1.2; the surface energy is untested."}, "notes": ["The band edges are the crystal's own, and leave out the face's states in the gap, which either side may hold.", "The cut shares one plane's atoms unevenly between the two sides, and a face that ends in a whole plane can have very different values.", "The cut breaks 3.0 Li–N (2.10 Å) bonds per nm², for the two new faces together.", "The slab's two sides differ, so its energy and stress are their means, and any pair of numbers is in the order of the terminations.", "The slab is bare and stoichiometric. A learned potential (PET-OMat) chose its cut and starting positions, from which r²SCAN+rVV10 relaxed it, with its middle held. A reconstruction may have been missed.", "The remaining notes are on the crystal's structure and ground state.", "The gap in r²SCAN+rVV10 is typically 20 to 30% too narrow, by our tests."], "caution": "The crystal's structure or ground state is in some doubt; see the notes after the results.", "structure": {"cell": {"a": 6.195, "b": 15.369, "c": 6.029, "beta": 115.08}, "sites": [["Li", "2e", 0.1846, 0.25, 0.4285], ["B", "2e", 0.6415, 0.25, 0.9575], ["C", "4f", 0.0764, 0.6089, 0.3712], ["C", "4f", 0.1105, 0.5275, 0.03], ["C", "4f", 0.2271, 0.5539, 0.3006], ["C", "4f", 0.4305, 0.2002, 0.1634], ["O", "4f", 0.3341, 0.1568, 0.2631], ["O", "4f", 0.4493, 0.6729, 0.956], ["N", "4f", 0.0425, 0.1524, 0.571], ["H", "4f", 0.0667, 0.5854, 0.9148], ["H", "4f", 0.2443, 0.0092, 0.9956], ["H", "4f", 0.2696, 0.4957, 0.4158], ["H", "4f", 0.393, 0.5895, 0.3446], ["F", "2e", 0.5485, 0.25, 0.7046], ["F", "2e", 0.8874, 0.25, 0.0605]], "relaxed_in": "r²SCAN+rVV10", "starting_structure": "a measured one from the Crystallography Open Database", "slab": {"atoms": 104, "thickness_A": 30.7, "surface_cell": {"a": 6.03, "b": 6.2, "gamma": 64.9}}}, "values": {"mean_surface_energy_J_per_m2": 0.22, "ionisation_energy_eV": [7.75, 8.7], "electron_affinity_eV": [3.54, 4.49], "ionisation_energy_hse06_eV": [8.63, 9.59], "electron_affinity_hse06_eV": [3.04, 4.0], "filled_surface_states_above_valence_top_eV": 0.27, "mean_tensile_surface_stress_averaged_over_directions_N_per_m": 0.0, "outer_atoms_move_out_from_slab_middle_A": [{"N": -0.51}, {"O": -0.05}]}, "ground_state": {"method": "r²SCAN+rVV10", "program": "dft", "energy_above_hull_meV_per_atom": 227, "magnetic_order": "none"}, "notes_on_the_results": {"notes": ["The remaining notes are on the crystal's structure and ground state.", "Its volume ends 6% smaller than in the measured structure from which it began."]}, "run_times": {"this_property": ["The learned potential PET-OMat, first guess at the structure, which DFT may not use (52 atoms): 14 s on 4 vCPUs (Intel Xeon).", "The learned potential PET-OMat, screening and relaxations of candidate slabs, 4 runs: from 4.5 min (at most 128 atoms, 1 face) to 21 min (at most 200 atoms, 8 faces) on 16 vCPUs, summing to 44 min.", "r²SCAN+rVV10 relaxation in a fixed cell, 6 runs (cell with vacuum): from 30 s (104 atoms, 3 k-points, 9 steps) to 1.8 min (104 atoms, 9 k-points, 8 steps) on 16 vCPUs, summing to 5.6 min.", "r²SCAN+rVV10 single point, 14 runs: from 7 s (104 atoms, 2 k-points, cell with vacuum) to 1.9 min (156 atoms, 8 k-points, cell with vacuum) on 16 vCPUs, summing to 9.1 min.", "r²SCAN+rVV10 single point with band energies, 5 runs: from 6 s (52 atoms, 12 k-points, bands at 1 k-point) to 3.0 min (156 atoms, 8 k-points, bands at 14 k-points, cell with vacuum) on 16 vCPUs, summing to 6.4 min.", "HSE06 single point with band energies (52 atoms, 12 k-points, bands at 1 k-point): 28 s on 16 vCPUs (Intel Xeon).", "HSE06 single point, 3 runs (cell with vacuum): from 30 s (52 atoms, 4 k-points) to 1.9 min (104 atoms, 2 k-points) on 16 vCPUs (Intel Xeon), summing to 3.8 min.", "Together these used 19 vCPU-hours.", "These runs were for 3 cuts of its faces together."]}}